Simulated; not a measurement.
{"series": "Ge on Sn in SnO₂", "what_changes": "the dopant's concentration, and with it the shape of its ordered array", "about": "These values are gathered from the members' own records, and the series may have further members that aren't given here. A pair of members is compared in the methods that have both. The methods disagree on it if two put it in opposite orders, each by more than any stated margin, and it's otherwise too close to tell if one is within that margin. Signs are counted likewise. A percentage is null where the mean size is within the margin. Agreement between methods doesn't show that they're right.", "quantities": [{"quantity": "free electrons for each dopant, with holes negative", "methods_and_checks": ["Plane-wave PAW calculations in VASP 6.6.1 (our patched build) of ordered supercells with the undoped lattice, on r²SCAN's structures (with rVV10 in a layered host), with no spin–orbit coupling. Our own script unfolds their bands onto the host's."], "members": [{"member": "2.08% of the Sn sites (5.7×10²⁰ cm⁻³)", "r²SCAN": 0.0, "TASK": 0.0, "LAK": 0.0}, {"member": "3.12% of the Sn sites (8.6×10²⁰ cm⁻³)", "HSE06": 0.0, "r²SCAN": 0.0, "TASK": 0.0, "LAK": 0.0}, {"member": "4.17% of the Sn sites (1.1×10²¹ cm⁻³)", "HSE06": 0.0, "r²SCAN": 0.0, "TASK": 0.0, "LAK": 0.0}, {"member": "6.25% of the Sn sites (1.7×10²¹ cm⁻³)", "HSE06": 0.0, "r²SCAN": 0.0, "TASK": 0.0, "LAK": 0.0}], "agreement": {"margin": 0.15, "all methods": {"on_each_member's_sign": {"agree": 0, "disagree": 0, "too_close_to_tell": 4}, "on_each_pair's_order": {"agree": 0, "disagree": 0, "too_close_to_tell": 6}}, "TASK against r²SCAN": {"on_each_member's_sign": {"agree": 0, "disagree": 0, "too_close_to_tell": 4}, "on_each_pair's_order": {"agree": 0, "disagree": 0, "too_close_to_tell": 6}, "mean_difference": 0.0, "mean_absolute_difference_as_percent_of_the_mean_size": null, "mean_absolute_difference_in_changes_between_members_as_percent_of_their_mean_size": null}, "LAK against r²SCAN": {"on_each_member's_sign": {"agree": 0, "disagree": 0, "too_close_to_tell": 4}, "on_each_pair's_order": {"agree": 0, "disagree": 0, "too_close_to_tell": 6}, "mean_difference": 0.0, "mean_absolute_difference_as_percent_of_the_mean_size": null, "mean_absolute_difference_in_changes_between_members_as_percent_of_their_mean_size": null}, "HSE06 against r²SCAN": {"on_each_member's_sign": {"agree": 0, "disagree": 0, "too_close_to_tell": 3}, "on_each_pair's_order": {"agree": 0, "disagree": 0, "too_close_to_tell": 3}, "mean_difference": 0.0, "mean_absolute_difference_as_percent_of_the_mean_size": null, "mean_absolute_difference_in_changes_between_members_as_percent_of_their_mean_size": null}}}, {"quantity": "the gap between the cell's own filled and empty bands, at the undoped lattice, in eV", "methods_and_checks": ["Plane-wave PAW calculations in VASP 6.6.1 (our patched build) of ordered supercells with the undoped lattice, on r²SCAN's structures (with rVV10 in a layered host), with no spin–orbit coupling. Our own script unfolds their bands onto the host's. It's over the k-points that were run, and counts the dopant's own bands. It's negative where they overlap, and isn't given where the carriers are clearly free or a band is partly filled."], "members": [{"member": "2.08% of the Sn sites (5.7×10²⁰ cm⁻³)", "r²SCAN": 1.717, "TASK": 2.58, "LAK": 2.112}, {"member": "3.12% of the Sn sites (8.6×10²⁰ cm⁻³)", "HSE06": 2.725, "r²SCAN": 1.683, "TASK": 2.544, "LAK": 2.082}, {"member": "4.17% of the Sn sites (1.1×10²¹ cm⁻³)", "HSE06": 2.695, "r²SCAN": 1.651, "TASK": 2.509, "LAK": 2.052}, {"member": "6.25% of the Sn sites (1.7×10²¹ cm⁻³)", "HSE06": 2.631, "r²SCAN": 1.587, "TASK": 2.443, "LAK": 1.978}], "agreement": {"margin": 0.01, "all methods": {"on_each_member's_sign": {"agree": 4, "disagree": 0}, "on_each_pair's_order": {"agree": 6, "disagree": 0}}, "TASK against r²SCAN": {"on_each_member's_sign": {"agree": 4, "disagree": 0}, "on_each_pair's_order": {"agree": 6, "disagree": 0}, "mean_difference": 0.859, "mean_absolute_difference_as_percent_of_the_mean_size": 51.8, "mean_absolute_difference_in_changes_between_members_as_percent_of_their_mean_size": 5.7}, "LAK against r²SCAN": {"on_each_member's_sign": {"agree": 4, "disagree": 0}, "on_each_pair's_order": {"agree": 6, "disagree": 0}, "mean_difference": 0.396, "mean_absolute_difference_as_percent_of_the_mean_size": 23.9, "mean_absolute_difference_in_changes_between_members_as_percent_of_their_mean_size": 8.1}, "HSE06 against r²SCAN": {"on_each_member's_sign": {"agree": 3, "disagree": 0}, "on_each_pair's_order": {"agree": 3, "disagree": 0}, "mean_difference": 1.04, "mean_absolute_difference_as_percent_of_the_mean_size": 63.6, "mean_absolute_difference_in_changes_between_members_as_percent_of_their_mean_size": 2.1}}}, {"quantity": "the change in the gap between the host's band edges, at the undoped lattice, in eV", "methods_and_checks": ["Plane-wave PAW calculations in VASP 6.6.1 (our patched build) of ordered supercells with the undoped lattice, on r²SCAN's structures (with rVV10 in a layered host), with no spin–orbit coupling. Our own script unfolds their bands onto the host's. None of these functionals has the carriers' dynamical screening, which narrows a real doped crystal's gap, and only the hybrid has part of their exchange. The gap's narrowing by carriers missed our check: for Si in β-Ga₂O₃ and Zn in GaAs, HSE06 gave only about 12% of that inferred from measurements, and the meta-GGAs about 5%. For 11 isovalent dopants in tetrahedral hosts and In₂O₃, HSE06's change of gap, with the lattice free, always had the measured sign, and a median error of 0.02 eV, or 18% (15 to 34% in the meta-GGAs). It missed our check on the differences between one host's dopants. The array's shape matters. For 147 dopants in two shapes of cell, scaled to one concentration, r²SCAN's change of gap differed by a median of 0.012 eV (28% of it), and for one in ten by over 0.04 eV, or more than its own size. The edges are the host's own, at Γ and at Γ, and each is the mean of any states that the dopant splits, at one k-point of the cell. Its own states, a split-off one or another valley may lie further into the gap."], "members": [{"member": "2.08% of the Sn sites (5.7×10²⁰ cm⁻³)", "r²SCAN": -0.07, "TASK": -0.074, "LAK": -0.074}, {"member": "3.12% of the Sn sites (8.6×10²⁰ cm⁻³)", "HSE06": -0.102, "r²SCAN": -0.104, "TASK": -0.109, "LAK": -0.11}, {"member": "4.17% of the Sn sites (1.1×10²¹ cm⁻³)", "HSE06": -0.133, "r²SCAN": -0.136, "TASK": -0.144, "LAK": -0.145}, {"member": "6.25% of the Sn sites (1.7×10²¹ cm⁻³)", "HSE06": -0.196, "r²SCAN": -0.2, "TASK": -0.214, "LAK": -0.213}], "agreement": {"margin": 0.01, "all methods": {"on_each_member's_sign": {"agree": 4, "disagree": 0}, "on_each_pair's_order": {"agree": 6, "disagree": 0}}, "TASK against r²SCAN": {"on_each_member's_sign": {"agree": 4, "disagree": 0}, "on_each_pair's_order": {"agree": 6, "disagree": 0}, "mean_difference": -0.00775, "mean_absolute_difference_as_percent_of_the_mean_size": 6.1, "mean_absolute_difference_in_changes_between_members_as_percent_of_their_mean_size": 7.8}, "LAK against r²SCAN": {"on_each_member's_sign": {"agree": 4, "disagree": 0}, "on_each_pair's_order": {"agree": 6, "disagree": 0}, "mean_difference": -0.008, "mean_absolute_difference_as_percent_of_the_mean_size": 6.3, "mean_absolute_difference_in_changes_between_members_as_percent_of_their_mean_size": 7.1}, "HSE06 against r²SCAN": {"on_each_member's_sign": {"agree": 3, "disagree": 0}, "on_each_pair's_order": {"agree": 3, "disagree": 0}, "mean_difference": 0.003, "mean_absolute_difference_as_percent_of_the_mean_size": 2.0, "mean_absolute_difference_in_changes_between_members_as_percent_of_their_mean_size": 2.1}}}, {"quantity": "the change in the gap once the lattice is free, in eV", "methods_and_checks": ["Plane-wave PAW calculations in VASP 6.6.1 (our patched build) of ordered supercells with the undoped lattice, on r²SCAN's structures (with rVV10 in a layered host), with no spin–orbit coupling. Our own script unfolds their bands onto the host's. None of these functionals has the carriers' dynamical screening, which narrows a real doped crystal's gap, and only the hybrid has part of their exchange. The gap's narrowing by carriers missed our check: for Si in β-Ga₂O₃ and Zn in GaAs, HSE06 gave only about 12% of that inferred from measurements, and the meta-GGAs about 5%. For 11 isovalent dopants in tetrahedral hosts and In₂O₃, HSE06's change of gap, with the lattice free, always had the measured sign, and a median error of 0.02 eV, or 18% (15 to 34% in the meta-GGAs). It missed our check on the differences between one host's dopants. The array's shape matters. For 147 dopants in two shapes of cell, scaled to one concentration, r²SCAN's change of gap differed by a median of 0.012 eV (28% of it), and for one in ten by over 0.04 eV, or more than its own size. The edges are the host's own, at Γ and at Γ, and each is the mean of any states that the dopant splits, at one k-point of the cell. Its own states, a split-off one or another valley may lie further into the gap. To that is added the undoped host's change of gap, in r²SCAN, under the strain that would free the doped cell."], "members": [{"member": "2.08% of the Sn sites (5.7×10²⁰ cm⁻³)", "r²SCAN": -0.011, "TASK": -0.015, "LAK": -0.015}, {"member": "3.12% of the Sn sites (8.6×10²⁰ cm⁻³)", "HSE06": -0.014, "r²SCAN": -0.015, "TASK": -0.02, "LAK": -0.022}, {"member": "4.17% of the Sn sites (1.1×10²¹ cm⁻³)", "HSE06": -0.016, "r²SCAN": -0.019, "TASK": -0.027, "LAK": -0.028}, {"member": "6.25% of the Sn sites (1.7×10²¹ cm⁻³)", "HSE06": -0.022, "r²SCAN": -0.026, "TASK": -0.04, "LAK": -0.039}], "agreement": {"margin": 0.01, "all methods": {"on_each_member's_sign": {"agree": 4, "disagree": 0}, "on_each_pair's_order": {"agree": 1, "disagree": 0, "too_close_to_tell": 5}}, "TASK against r²SCAN": {"on_each_member's_sign": {"agree": 4, "disagree": 0}, "on_each_pair's_order": {"agree": 2, "disagree": 0, "too_close_to_tell": 4}, "mean_difference": -0.00775, "mean_absolute_difference_as_percent_of_the_mean_size": 43.7, "mean_absolute_difference_in_changes_between_members_as_percent_of_their_mean_size": null}, "LAK against r²SCAN": {"on_each_member's_sign": {"agree": 4, "disagree": 0}, "on_each_pair's_order": {"agree": 2, "disagree": 0, "too_close_to_tell": 4}, "mean_difference": -0.00825, "mean_absolute_difference_as_percent_of_the_mean_size": 46.5, "mean_absolute_difference_in_changes_between_members_as_percent_of_their_mean_size": null}, "HSE06 against r²SCAN": {"on_each_member's_sign": {"agree": 3, "disagree": 0}, "on_each_pair's_order": {"agree": 0, "disagree": 0, "too_close_to_tell": 3}, "mean_difference": 0.00267, "mean_absolute_difference_as_percent_of_the_mean_size": 13.3, "mean_absolute_difference_in_changes_between_members_as_percent_of_their_mean_size": null}}}, {"quantity": "the lattice's mean linear strain over the dopants' density, in Å³", "methods_and_checks": ["r²SCAN in VASP 6.6.1 (our patched build): the stress of an ordered supercell, relaxed at the undoped lattice, over the host's stiffness. Against measured lattices, for 17 dopants in Si, Ge, diamond, GaAs, GaSb and two oxides, the median error in the strain over the dopants' density was 0.25 Å³, or 9%, with every sign right, which passed our check. In those oxides, Nb's in SrTiO₃ was 1% too large, and Sn's in In₂O₃ 37% too small. It has no layered host."], "members": [{"member": "2.08% of the Sn sites (5.7×10²⁰ cm⁻³)", "r²SCAN": -2.87}, {"member": "3.12% of the Sn sites (8.6×10²⁰ cm⁻³)", "r²SCAN": -2.87}, {"member": "4.17% of the Sn sites (1.1×10²¹ cm⁻³)", "r²SCAN": -2.84}, {"member": "6.25% of the Sn sites (1.7×10²¹ cm⁻³)", "r²SCAN": -2.83}]}]}